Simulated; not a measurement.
{"material": "ZrO2 with Al on 6.25% of the cation sites and V on 6.25% of the cation sites, stress-free", "wanted": "its permittivity, stiffness and piezoelectric constants", "series": ["ZrO2 with 2 Al on cation sites and 2 X on cation sites, in a cell of 32 formula units, stress-free: the element X changes", "Fluorite oxides with 2 Al on cation sites and 2 V on cation sites, in a cell of 32 formula units, stress-free: the host changes", "ZrO2 with n Al on cation sites and n V on cation sites, in a cell of 32 formula units, stress-free: the number n changes", "ZrO2 with 2 X on cation sites and 2 V on cation sites, in a cell of 32 formula units, stress-free: the element X changes"], "method": "Plane-wave PAW DFT in our DFT code, at 0 K, in a neutral periodic cell of 32 formula units, Zr28Al2V2O64, with a smooth cutoff centred at 570 eV (510 in HSE06). Structures were searched with the learned potential PET-MAD, and relaxed on the forces of r²SCAN+rVV10. The cations are in one fixed quasi-random arrangement. The search for the tetragonal phase leans against forms in which Hf and Zr lose their eighth bond, so such a form can lie lower. The cell's edges are relaxed and its angles held, but for the monoclinic one. Values in r²SCAN, PBEsol, LDA and HSE06 are each relaxed again in that functional, on its own lattice. Gaps are between the last filled and the first empty level on four k-points that include Γ, after a search for lower electronic states. Optical permittivities and Born charges are by perturbation theory, on k-points that our DFT code refines. The ions' harmonic response, the stiffness and the Berry phases are by finite differences on the k-point (¼, ¼, ¼), and in HSE06 on those four points.", "definitions": "Permittivities are relative and at fixed strain, stiffnesses are at fixed field, and piezoelectric constants are the proper ones. All are those of one domain, with no part from moving walls, hopping defects or a change of phase. Axes 1, 2 and 3 are x, y and z, which lie along or near each cell's a, b and c. In the polar phase a is the long axis, and c points along the polarisation as counted from the fluorite structure. The tetragonal phase has a cell like the fluorite's, and its fourfold axis is that of its largest shift, which is usually a. d33f is along c, with the plane across it clamped. A mean is a third of the trace. The effective polar frequency is that at which one vibration with all the Born charges' strength would give the ions' part of the permittivity. The shifts are means along axis 3, for a field or a strain along it, and linearity is tested only there. Coordinations are Hoppe's effective ones.", "known_errors": ["Mean errors of r²SCAN+rVV10 against measurements at room temperature, with marks that were set beforehand: monoclinic and polar fluorites' static permittivity, 17% on 4 values (mark 25%); bulk yttria-stabilised zirconia's static permittivity, 21% on 4 values (mark 20%) and 44% on 1 change with doping, which misses; doped tetragonal and cubic films' static permittivity, 41% on 6 values (mark 25%), which misses; yttria-stabilised zirconia's optical permittivity, 9% on 1 value (mark 10%).", "For HfO2 and its alloys alone, the sizes were off by these amounts: static permittivity −31 to +145% (8 values).", "For ZrO2 and its alloys alone, the sizes were off by these amounts: static permittivity −11 to +27% (6 values); optical permittivity +9% (1 value).", "Laboratories differ by up to about half on these permittivities. Stiffnesses, piezoelectric constants, strained films and uncompensated vacancies weren't checked against measurements.", "Against denser k-meshes, in one or two doped cells, the semilocal permittivities, stiffnesses and e33 moved by 0.2% at most, and the shears' e by under 2%, but the one k-point splits tetragonal HfO2's two equal principal values by up to 6%.", "In 16 polar cells VASP, along our DFT code's patterns of shifts, differed on average by 2.9% in the ions' part of ε33, 3.7% in e33 and 0.6% in C33.", "In 3 doped hafnias, the standard deviation between two or three quasi-random arrangements was 0 to 2% in the monoclinic phase's mean static permittivity, 1 to 5% in the polar one's, 18 to 39% in the tetragonal one's and 7 to 43% in e33.", "In 5 doped zirconias, the standard deviation between two or three quasi-random arrangements was 0 to 1% in the monoclinic phase's mean static permittivity, 1 to 10% in the polar one's, 2 to 7% in the tetragonal one's and 3 to 32% in e33."], "doubts": ["Some of these results are doubtful; see the notes after them."], "phases": {"polar orthorhombic (Pca2₁)": {"not_found": "It relaxed to a structure nearer to the tetragonal phase. It ended 0.32 Å rms from the pure tetragonal phase, with 2 atoms over 0.7 Å from its sites, and 16% of the way to the antipolar phase."}, "tetragonal (P4₂/nmc)": {"mean_static_permittivity": {"r²SCAN+rVV10": 30.7, "r²SCAN": 32.0, "PBEsol": 33.4, "LDA": 30.5, "HSE06": 31.2}, "static_permittivity's_principal_values": {"r²SCAN+rVV10": [19.7, 34.7, 37.6], "r²SCAN": [20.1, 36.3, 39.5], "PBEsol": [21.0, 37.9, 41.3], "LDA": [20.2, 34.1, 37.1], "HSE06": [20.2, 34.7, 38.8]}, "mean_optical_permittivity": {"r²SCAN+rVV10": 5.04, "r²SCAN": 5.01, "PBEsol": 5.51, "LDA": 5.51, "HSE06": 4.65}, "Hill_bulk_and_shear_moduli_GPa": {"r²SCAN+rVV10": [198, 65]}, "gap_eV": {"r²SCAN+rVV10": 2.85, "r²SCAN": 2.86, "PBEsol": 2.54, "LDA": 2.52, "HSE06": 4.23}, "lattice_constants_A": {"r²SCAN+rVV10": [5.213, 5.077, 5.065], "r²SCAN": [5.234, 5.089, 5.075], "PBEsol": [5.196, 5.07, 5.056], "LDA": [5.139, 5.032, 5.019], "HSE06": [5.218, 5.075, 5.06]}, "share_of_Hf_and_Zr_with_eight_bonds_of_those_that_vacancies_allow": {"r²SCAN+rVV10": 0.57, "r²SCAN": 0.57, "PBEsol": 0.57, "LDA": 0.61, "HSE06": 0.57}, "what_explains_them_in_r²SCAN+rVV10": {"volume_per_cation_site_A3": 33.52, "density_g_per_cm3": 5.781, "by_element": {"Al": {"coordination": 4.9, "bond_A": 1.873, "bader_charge_e": 2.59, "mean_born_charge_e": 3.24, "shift_against_O_pm_per_MV_per_cm": 0.83}, "Zr": {"coordination": 6.6, "bond_A": 2.142, "bader_charge_e": 2.69, "mean_born_charge_e": 5.41, "shift_against_O_pm_per_MV_per_cm": 1.37}, "V": {"coordination": 4.0, "bond_A": 1.734, "bader_charge_e": 2.31, "mean_born_charge_e": 4.73, "shift_against_O_pm_per_MV_per_cm": 0.28}, "O": {"coordination": 2.9, "bond_A": 2.068, "bader_charge_e": -1.33, "mean_born_charge_e": -2.62}}, "largest_shear_stress_that_the_held_shape_leaves_GPa": 0.9, "anions'_mean_tetragonal_shift_along_a_b_c_A": [0.31, 0.05, 0.02], "effective_polar_frequency_per_cm": 271, "ions'_part_of_the_permittivity_33": {"linear": 32.3, "between fields of ±1 MV/cm": 32.4}}}, "monoclinic (P2₁/c)": {"mean_static_permittivity": {"r²SCAN+rVV10": 21.6, "r²SCAN": 21.9, "PBEsol": 22.9, "LDA": 22.4, "HSE06": 21.2}, "static_permittivity's_principal_values": {"r²SCAN+rVV10": [16.6, 23.4, 24.8], "r²SCAN": [16.9, 23.7, 25.1], "PBEsol": [17.5, 25.1, 26.1], "LDA": [16.8, 24.7, 25.6], "HSE06": [16.4, 22.9, 24.4]}, "mean_optical_permittivity": {"r²SCAN+rVV10": 4.97, "r²SCAN": 4.94, "PBEsol": 5.44, "LDA": 5.48, "HSE06": 4.55}, "Hill_bulk_and_shear_moduli_GPa": {"r²SCAN+rVV10": [195, 81]}, "gap_eV": {"r²SCAN+rVV10": 2.29, "r²SCAN": 2.33, "PBEsol": 1.98, "LDA": 1.94, "HSE06": 3.67}, "lattice_constants_A": {"r²SCAN+rVV10": [5.344, 5.106, 5.13], "r²SCAN": [5.362, 5.122, 5.139], "PBEsol": [5.319, 5.094, 5.136], "LDA": [5.258, 5.049, 5.109], "HSE06": [5.349, 5.114, 5.122]}, "what_explains_them_in_r²SCAN+rVV10": {"angles_deg": [90.0, 90.0, 98.4], "volume_per_cation_site_A3": 34.62, "density_g_per_cm3": 5.597, "by_element": {"Al": {"coordination": 4.8, "bond_A": 1.881, "bader_charge_e": 2.59, "mean_born_charge_e": 3.4, "shift_against_O_pm_per_MV_per_cm": 0.68}, "Zr": {"coordination": 6.4, "bond_A": 2.128, "bader_charge_e": 2.68, "mean_born_charge_e": 5.32, "shift_against_O_pm_per_MV_per_cm": 0.66}, "V": {"coordination": 4.4, "bond_A": 1.81, "bader_charge_e": 2.36, "mean_born_charge_e": 5.6, "shift_against_O_pm_per_MV_per_cm": 0.83}, "O": {"coordination": 3.1, "bond_A": 2.078, "bader_charge_e": -1.33, "mean_born_charge_e": -2.61}}, "effective_polar_frequency_per_cm": 336, "ions'_part_of_the_permittivity_33": {"linear": 18.2, "between fields of ±1 MV/cm": 18.3}}}}, "changes": {"from": "ZrO2, stress-free", "the tetragonal phase's mean static permittivity": {"r²SCAN+rVV10": -18.0, "r²SCAN": -24.8, "PBEsol": -18.1, "LDA": -9.7, "HSE06": -21.1, "methods_agree_on_the_sign": "yes"}, "the monoclinic phase's mean static permittivity": {"r²SCAN+rVV10": 1.8, "r²SCAN": 1.8, "PBEsol": 2.3, "LDA": 2.9, "HSE06": 2.0, "methods_agree_on_the_sign": "yes"}}, "r²SCAN+rVV10_structure_of_the_tetragonal_phase": {"cell_A": [[10.426, 0.0, 0.0], [0.0, 10.155, 0.0], [0.0, 0.0, 10.13]], "fractional_positions": {"Al": "0.0137 0.0004 0.0087; 0.5740 0.4626 0.4837", "Zr": "0.0114 0.0190 0.4826; 0.9905 0.2321 0.2263; 0.0019 0.2536 0.7457; 0.0086 0.4854 0.0065; 0.9990 0.5036 0.4908; 0.9889 0.7576 0.2500; 0.9919 0.7593 0.7565; 0.2617 0.0163 0.2522; 0.2399 0.0013 0.7434; 0.2390 0.2316 0.9943; 0.2719 0.2697 0.5144; 0.2316 0.5131 0.7502; 0.2440 0.7483 0.0020; 0.2313 0.7616 0.4955; 0.4967 0.9995 0.0043; 0.4928 0.9962 0.5060; 0.5058 0.2567 0.2666; 0.4907 0.2621 0.7660; 0.4950 0.5111 0.0059; 0.5059 0.7409 0.2637; 0.7409 0.9927 0.2554; 0.7605 0.0056 0.7736; 0.7302 0.2477 0.0016; 0.7485 0.2203 0.5158; 0.7604 0.4966 0.2405; 0.7589 0.4946 0.7399; 0.7500 0.7564 0.0002; 0.7519 0.7441 0.5130", "V": "0.2573 0.5193 0.2613; 0.4834 0.7398 0.7464", "O": "0.1336 0.1005 0.1207; 0.1134 0.1540 0.3704; 0.1509 0.1378 0.6259; 0.0912 0.1112 0.8799; 0.1109 0.3500 0.1136; 0.1892 0.4147 0.3738; 0.1069 0.3821 0.6109; 0.1503 0.3607 0.8639; 0.1619 0.6066 0.1429; 0.0887 0.6506 0.3877; 0.1389 0.6397 0.6301; 0.0890 0.6222 0.8851; 0.0786 0.8514 0.0945; 0.1421 0.8928 0.3579; 0.0839 0.8826 0.6110; 0.1618 0.8526 0.8466; 0.3880 0.1539 0.1321; 0.3599 0.1301 0.3846; 0.4061 0.1389 0.6283; 0.3481 0.1035 0.8776; 0.3627 0.4244 0.1755; 0.4392 0.3666 0.4251; 0.3495 0.3785 0.6678; 0.4033 0.3452 0.9286; 0.4110 0.6696 0.1072; 0.3367 0.6345 0.3598; 0.3797 0.6531 0.6470; 0.3334 0.5912 0.8982; 0.3305 0.9114 0.0923; 0.3946 0.8786 0.3591; 0.3304 0.9046 0.5959; 0.4083 0.8492 0.8551; 0.6380 0.1228 0.1293; 0.6050 0.1179 0.3790; 0.6523 0.0775 0.6194; 0.5974 0.1326 0.8783; 0.6023 0.3751 0.1327; 0.6828 0.3616 0.3790; 0.6119 0.3451 0.6254; 0.6451 0.3933 0.8796; 0.6542 0.6176 0.1044; 0.5915 0.5876 0.3515; 0.6526 0.5845 0.5905; 0.5772 0.6378 0.8461; 0.5874 0.8815 0.1425; 0.6427 0.8641 0.3915; 0.5722 0.8321 0.6367; 0.6523 0.8964 0.9007; 0.8911 0.0965 0.1063; 0.8576 0.1315 0.3631; 0.9007 0.1149 0.6202; 0.8399 0.1700 0.8523; 0.8558 0.3604 0.1075; 0.9327 0.3936 0.3397; 0.8587 0.3661 0.6092; 0.9119 0.4068 0.8510; 0.9069 0.6113 0.1234; 0.8413 0.6310 0.3699; 0.8976 0.6205 0.6221; 0.8328 0.6502 0.8579; 0.8297 0.8475 0.1556; 0.8941 0.8819 0.3916; 0.8300 0.8561 0.6573; 0.9109 0.9033 0.8943"}}, "notes_on_the_results": {"doubts": ["In every method the tetragonal cell has distorted with the cell's own period, and only 57 to 61% of the Hf and Zr that could have eight bonds keep them. That can halve its permittivity."]}, "run_times": ["one phase's search with PET-MAD, and its r²SCAN+rVV10 relaxations in our DFT code, 6 runs (96 atoms): 194 to 1,538 s each on 8 vCPUs (AMD EPYC, Intel Xeon).", "r²SCAN+rVV10 relaxations and responses to fields and strains, for 2 phases, in our DFT code (96 atoms): 2,887 s on 16 vCPUs (Intel Xeon).", "the phases relaxed again in r²SCAN, in our DFT code, with steps from PET-MAD (96 atoms): 275 s on 8 vCPUs (Intel Xeon).", "r²SCAN relaxations and responses to fields and strains, for 2 phases, in our DFT code (96 atoms): 1,362 s on 16 vCPUs (AMD EPYC 9755).", "the phases relaxed again in PBEsol, in our DFT code, with steps from PET-MAD (96 atoms): 119 s on 8 vCPUs (AMD EPYC).", "PBEsol relaxations and responses to fields and strains, for 2 phases, in our DFT code (96 atoms): 596 s on 16 vCPUs (Intel Xeon).", "the phases relaxed again in LDA, in our DFT code, with steps from PET-MAD (96 atoms): 145 s on 8 vCPUs (Intel Xeon).", "LDA relaxations and responses to fields and strains, for 2 phases, in our DFT code (96 atoms): 378 s on 16 vCPUs (AMD EPYC).", "HSE06 relaxations and responses to fields and strains, for 2 phases, in our DFT code (96 atoms): 4,967 s on 16 vCPUs (AMD EPYC)."]}